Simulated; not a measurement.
{"title": "Co-reactant's ligand exchange, on hydroxylated anatase TiO₂(001), with 4.7 terminal OH per nm²: first Ti(OtBu)₄ binds at O–H and loses OtBu as tBuOH; and in this step H₂O replaces the grafted group's OtBu with OH, releasing tBuOH", "sort": "co-reactant's ligand exchange", "process": "Steps of this sort occur in a co-reactant's half-cycle of atomic layer deposition. These molecules and this surface are one of many combinations that were calculated for comparison, and need not be a working process.", "equation": "O–Ti(OtBu)₃* + H₂O → O–Ti(OH)(OtBu)₂* + tBuOH", "notation": "A star marks what is bound to the surface. The atoms before a grafted atom count the surface's hydrogens that its ligands have taken, and it may be bonded to more. OtBu is tert-butoxo.", "surface": "hydroxylated anatase TiO₂(001), with 4.7 terminal OH per nm², carrying the product of O–H* + Ti(OtBu)₄ → O–Ti(OtBu)₃* + tBuOH. Its Ti atom is bonded to one O and one OH of the face's own", "molecules": ["Ti(OtBu)₄, tetrakis(tert-butoxo)titanium", "H₂O, water", "tBuOH, tert-butanol"], "series": [{"series": "on several surfaces: first Ti(OtBu)₄ binds at X–H and loses OtBu as tBuOH; and in this step H₂O replaces the grafted group's OtBu with OH, releasing tBuOH", "what_changes": "the surface", "here": "hydroxylated anatase TiO₂(001), with 4.7 terminal OH per nm²"}, {"series": "on hydroxylated anatase TiO₂(001), with 4.7 terminal OH per nm²: first TiL₄ binds at O–H and loses L as HL; and in this step H₂O replaces the grafted group's L with OH, releasing HL", "what_changes": "the ligand L", "here": "OtBu"}], "method": {"slab": "The slab was cut from the bulk crystal, with 4 trilayers, of which the lowest 2 are held. Split water has opened every third row of its Ti–O–Ti bridges, at places that were sought with the learned potential PET-MAD and ranked in r²SCAN+rVV10. Its back has the same ending, which is held too. The cell has r²SCAN+rVV10's own lattice constants. The spacing of the opened rows is this cell's, and the slab leaves out the real clean face's reconstruction. One OH in six gives no hydrogen bond. For this record DFT relaxed all but the 63 held atoms of the slab's 168 (Ti₃₇C₁₂H₃₈O₈₁), in a periodic cell of 11.33 by 11.33 Å at 90° (1.28 nm²) that is 30 Å high.", "dft": "Plane-wave PAW DFT in our DFT code, with a cutoff of 540 eV (around which the plane waves fade out), a 2×2 mesh of k-points shifted from Γ by 0.5 and 0.5 of a step, Gaussian smearing of 0.01 eV and a dipole correction. Each gas is one molecule in a box, at the same cutoff. Structures were converged on r²SCAN+rVV10's own forces, to 0.03 eV/Å unless a doubt says otherwise, by our optimiser, in which a learned potential only chooses the next point. Each energy is then a single point with a search for lower electronic states, magnetic ones included. The values in HSE06-D3(BJ), rev-vdW-DF2, RPBE and ωB97M-V are such single points on r²SCAN+rVV10's structures, and not those methods' own minima or saddles. RPBE has no dispersion term, so can put a state that dispersion binds, as it does a large adsorbed molecule, far too high.", "search": "Paths were searched with the potential PET-MAD (PET-MAD-S 1.6, learned from r²SCAN without spin), with D3(BJ) added. From 12 choices of reacting atoms it relaxed 333 poses with the bonds half made, tried to climb from 35 of them to saddles, and drove the bonds from 20 other starts, and found 38 paths, repeats included. The choices were of these sorts: at the grafted Ti, with the molecule's hydrogen going straight to the OtBu; at the grafted Ti, with the molecule's proton passed on by an OH bonded to one Ti; at the grafted Ti, with the molecule's proton passed on by an OH bonded to two Ti. A second learned potential made 185 further searches for saddles and relaxed 200 poses of the adsorbed gas. 10 of the lowest paths were then tried in DFT. The record gives one that runs downhill from the gas if there is one, and otherwise the lowest, preferring those without side reactions. Each saddle has a negative curvature in DFT, and was followed down on both sides. A lower path, or another reaction altogether, may exist. Any barrier between the gas and the path's start wasn't searched for in DFT.", "zero_point_terms": "They are harmonic, from the vibrations of 12 atoms at and around the reacting bonds, with all the others held. Each is for r²SCAN+rVV10's own states, and needn't suit a method whose value is between others. None is given for a value whose free molecule isn't wholly among those atoms.", "warnings": "The optimiser's points go through the program's interface for dynamics, which can warn of a trajectory's energy whenever the search jumps to an unrelated structure. A real change of electronic state at a given structure shows against its single point, and is then listed as a doubt."}, "known_errors": ["This sort of step missed our check against measurements. Against 4 measured apparent activation energies, of silanes with silica's OH and of water with Al–CH₃, with zero-point terms added, r²SCAN+rVV10 was off by 0.27 eV on average (31% of their mean size), and too low in 2. On the same structures the error was 0.26 eV (30%) in HSE06-D3(BJ), 0.28 eV (33%) in rev-vdW-DF2, 0.48 eV (56%) in RPBE. Of 5 differences over 0.3 eV between those cases, r²SCAN+rVV10 had the right sign in 3, and was off by 0.45 eV (55%) on average. One reference was measured in supercritical CO₂, and one is our slope through two measured rates. No barrier of a metal precursor, or on a nitride, was checked. As a rough test of energies, one molecule's ligand exchanges in r²SCAN+rVV10 released this share of a whole cycle's measured heat, which includes the film's condensation: 72% for Al₂O₃.", "In 97 random steps of this kind, searched with one potential, a second search with twice the tries found a path more than 0.1 eV lower, or one with no barrier, in 16, where barriers averaged 0.9 eV. Three slower ones hadn't ended, and neither search can find a mechanism that wasn't among its routes.", "On our structures, mostly of non-metals, VASP's single points repeated 133 of r²SCAN+rVV10's barriers to 0.008 eV on average (1% of their mean size), and 159 reaction energies to 0.012 eV (1%). A finer k-mesh moved such values by under 0.01 eV on average (under 1%), and by 0.17 eV at most.", "Energies are electronic ones, extrapolated to no smearing, with no zero-point, thermal or entropy terms and no spin–orbit coupling. They hold for this slab and coverage, and the slab's size wasn't varied for this case."], "doubts": ["Some of these results are doubtful; see the notes after them."], "reacting_bonds": {"site_and_mechanism": "at the grafted Ti, with the molecule's proton passed on by an OH bonded to two Ti", "bonds_to_form": ["Ti126–O169", "H170–O116", "H121–O159"], "bonds_to_break": ["O169–H170", "O116–H121"], "bonds_free_to_break_or_stay": ["Ti126–O159"]}, "outcome": "One saddle was found on the path. The path's largest rise is from the adsorbed complex to the products apart.", "values": [{"quantity": "barrier", "definition": "The energy of the saddle less that of the adsorbed complex. The path itself starts 0.04 eV above the latter, and no barrier between those two was calculated.", "eV": {"r²SCAN+rVV10": 0.42, "HSE06-D3(BJ)": 0.47, "rev-vdW-DF2": 0.46, "RPBE": 0.77, "ωB97M-V": 0.45}, "agreement": "The slab's 4 methods with dispersion span 0.05 eV, or 12% of r²SCAN+rVV10's value.", "zero_point_term_to_add_eV": {"r²SCAN+rVV10": -0.08}}, {"quantity": "saddle's energy from the gas", "definition": "The energy of the saddle less that of the reactants apart. It's negative where the saddle lies below the gas's level.", "eV": {"r²SCAN+rVV10": -0.24, "HSE06-D3(BJ)": -0.14, "rev-vdW-DF2": -0.15, "RPBE": 0.32, "ωB97M-V": -0.14}, "agreement": "The slab's 4 methods with dispersion agree on the sign, and span 0.10 eV, or 42% of r²SCAN+rVV10's value. RPBE, without dispersion, has the opposite sign to r²SCAN+rVV10.", "zero_point_term_to_add_eV": {"r²SCAN+rVV10": 0.03}}, {"quantity": "reverse barrier", "definition": "The energy of the saddle less that of the path's end.", "eV": {"r²SCAN+rVV10": 0.01, "HSE06-D3(BJ)": 0.02, "rev-vdW-DF2": 0.0, "RPBE": -0.01, "ωB97M-V": 0.07}, "agreement": "The slab's 4 methods with dispersion span 0.07 eV.", "zero_point_term_to_add_eV": {"r²SCAN+rVV10": -0.06}}, {"quantity": "largest rise", "definition": "Each method's own largest rise from one state to a later one, between the reactants and the products, among the states that it calculated. In r²SCAN+rVV10 it's from the adsorbed complex to the products apart.", "eV": {"r²SCAN+rVV10": 1.18, "HSE06-D3(BJ)": 1.07, "rev-vdW-DF2": 1.03, "RPBE": 0.78, "ωB97M-V": 1.07}, "agreement": "The slab's 4 methods with dispersion span 0.15 eV, or 13% of r²SCAN+rVV10's value."}, {"quantity": "adsorption energy", "definition": "The energy of the adsorbed complex less that of the reactants apart. It's negative where the gas binds. The value includes a change of the surface's own, in which O116–Ti126 parted. Only places near the reacting sites were searched.", "eV": {"r²SCAN+rVV10": -0.66, "HSE06-D3(BJ)": -0.61, "rev-vdW-DF2": -0.61, "RPBE": -0.45, "ωB97M-V": -0.6}, "agreement": "The slab's 4 methods with dispersion agree on the sign, and span 0.06 eV, or 9% of r²SCAN+rVV10's value. RPBE, without dispersion, has the same sign as r²SCAN+rVV10.", "zero_point_term_to_add_eV": {"r²SCAN+rVV10": 0.11}}, {"quantity": "reaction energy", "definition": "The energy of the products apart less that of the reactants apart. It's negative where the step releases energy. The surface after was relaxed from this path's end, and may not be in its lowest form.", "eV": {"r²SCAN+rVV10": 0.52, "HSE06-D3(BJ)": 0.46, "rev-vdW-DF2": 0.43, "RPBE": -0.34, "ωB97M-V": 0.47}, "agreement": "The slab's 4 methods with dispersion agree on the sign, and span 0.09 eV, or 17% of r²SCAN+rVV10's value. RPBE, without dispersion, has the opposite sign to r²SCAN+rVV10."}, {"quantity": "reaction energy to the lowest product found", "definition": "The same equation's energy, to the lowest product of a separate search over sites and conformers, which a learned potential proposed and DFT relaxed. No path to that product was calculated. This case's series take this value. Its route or site, before it relaxed: at the grafted Ti, with the molecule's proton passed on by an OH bonded to one Ti. In it O115 is bonded to H170 and Ti103; Ti126 is bonded to O131, O159, O123, O116 and O169; O169 is bonded to H171, Ti105 and Ti126; H170 is bonded to O115. It's the lower of the two in r²SCAN+rVV10, but in RPBE the product of the plain reaction energy lies lower.", "eV": {"r²SCAN+rVV10": -0.06, "HSE06-D3(BJ)": 0.18, "rev-vdW-DF2": 0.1, "RPBE": -0.05, "ωB97M-V": 0.05}, "agreement": "The slab's 4 methods with dispersion disagree on the sign, and span 0.24 eV. RPBE, without dispersion, has the same sign as r²SCAN+rVV10."}, {"quantity": "reaction energy before anything leaves", "definition": "The energy of the path's end less that of the reactants apart.", "eV": {"r²SCAN+rVV10": -0.25, "HSE06-D3(BJ)": -0.17, "rev-vdW-DF2": -0.15, "RPBE": 0.33, "ωB97M-V": -0.21}, "agreement": "The slab's 4 methods with dispersion agree on the sign, and span 0.10 eV, or 40% of r²SCAN+rVV10's value. RPBE, without dispersion, has the opposite sign to r²SCAN+rVV10.", "zero_point_term_to_add_eV": {"r²SCAN+rVV10": 0.09}}, {"quantity": "desorption energy of what leaves", "definition": "The energy of the products apart less that of the path's end. It includes the surface's relaxation afterwards, and no barrier to it was searched for.", "eV": {"r²SCAN+rVV10": 0.77, "HSE06-D3(BJ)": 0.62, "rev-vdW-DF2": 0.58, "RPBE": -0.68, "ωB97M-V": 0.69}, "agreement": "The slab's 4 methods with dispersion agree on the sign, and span 0.19 eV, or 25% of r²SCAN+rVV10's value. RPBE, without dispersion, has the opposite sign to r²SCAN+rVV10."}], "rate_constants": {"about": "log₁₀ of rates in s⁻¹ over one saddle at one site, by harmonic transition-state theory. Each takes its method's energies, and r²SCAN+rVV10's quantum vibrations of the atoms that the zero-point terms cover, with those under 50 cm⁻¹ raised to that. The spread is that of the methods with dispersion. It isn't the whole error, since tunnelling, other paths, anharmonic motion and the other atoms' entropy are left out. None is given where a barrier is too low for the theory, or from a molecule that the method binds by under 3kT. They haven't been checked against measurements, and aren't rates of growth or etching.", "tables": [{"of": "From the gas over the saddle. It's for a free site and an ideal gas at 1 Torr, and holds while adsorbed molecules mostly desorb again. None is given where they would mostly fill the site. The products lie above this saddle, so the whole step can be far slower.", "rates": [{"celsius": 100, "log10_per_second": {"r²SCAN+rVV10": 4.9, "HSE06-D3(BJ)": 3.7, "rev-vdW-DF2": 3.7, "RPBE": -2.6, "ωB97M-V": 3.7}, "spread_in_decades": 1.2}, {"celsius": 200, "log10_per_second": {"r²SCAN+rVV10": 4.2, "HSE06-D3(BJ)": 3.2, "rev-vdW-DF2": 3.3, "RPBE": -1.7, "ωB97M-V": 3.3}, "spread_in_decades": 1.0}, {"celsius": 300, "log10_per_second": {"r²SCAN+rVV10": 3.8, "HSE06-D3(BJ)": 2.9, "rev-vdW-DF2": 3.0, "RPBE": -1.1, "ωB97M-V": 3.0}, "spread_in_decades": 0.9}, {"celsius": 400, "log10_per_second": {"r²SCAN+rVV10": 3.5, "HSE06-D3(BJ)": 2.8, "rev-vdW-DF2": 2.8, "RPBE": -0.7, "ωB97M-V": 2.8}, "spread_in_decades": 0.7}]}, {"of": "From the adsorbed complex over the saddle. The molecule can desorb instead, so this doesn't rank gases by how readily they react. The products lie above this saddle, so the whole step can be far slower.", "rates": [{"celsius": 100, "log10_per_second": {"r²SCAN+rVV10": 7.9, "HSE06-D3(BJ)": 7.3, "rev-vdW-DF2": 7.4, "RPBE": 3.2, "ωB97M-V": 7.5}, "spread_in_decades": 0.6}, {"celsius": 200, "log10_per_second": {"r²SCAN+rVV10": 8.9, "HSE06-D3(BJ)": 8.4, "rev-vdW-DF2": 8.5, "RPBE": 5.2, "ωB97M-V": 8.6}, "spread_in_decades": 0.5}, {"celsius": 300, "log10_per_second": {"r²SCAN+rVV10": 9.5, "HSE06-D3(BJ)": 9.2, "rev-vdW-DF2": 9.2, "RPBE": 6.5, "ωB97M-V": 9.3}, "spread_in_decades": 0.3}, {"celsius": 400, "log10_per_second": {"r²SCAN+rVV10": 10.0, "HSE06-D3(BJ)": 9.7, "rev-vdW-DF2": 9.7, "RPBE": 7.4, "ωB97M-V": 9.8}, "spread_in_decades": 0.3}]}]}, "states": {"about": "All of these are r²SCAN+rVV10's, unless a key names another method. An atom's number is its place in the cell, and a bonded neighbour is any atom within about 1.3 times the sum of the covalent radii, which at a saddle can be a mere contact. Energies count from the surface before the step, with any arriving gas far away. An imaginary wavenumber is from DFT's curvature along a direction that the optimiser's model gave, so its size is a lower limit. Stiff vibrations are the harmonic ones above 1300 cm⁻¹, of the atoms around the reacting bonds alone. A slab's gap and edges are those of the whole thin slab at its k-points, surface states and underside included, so they aren't the material's own. Those points omit Γ, so they can overstate even the slab's gap, and serve only to compare states. Where a molecule has no bound empty level, its LUMO is a state of its box. The dipole is the whole cell's, and is positive where its positive end is on top.", "in_order": [{"state": "the surface before the step", "is": "a minimum", "lengths_Å": {"H121–O159": 3.47, "O116–H121": 0.98, "Ti126–O159": 1.89}, "stiff_vibrations_per_cm": [3412], "bonded_neighbours_Å": {"O116": "H121 0.98, Ti105 1.85, Ti126 2.24", "H121": "O116 0.98", "Ti126": "O145 1.78, O131 1.79, O159 1.89, O123 1.90, O116 2.24", "O159": "C156 1.45, Ti126 1.89"}, "bader_charges_e": {"O116": -1.21, "H121": 0.63, "Ti126": 2.3, "O159": -1.16}, "gap_eV": {"r²SCAN+rVV10": 2.03, "HSE06-D3(BJ)": 3.13}, "band_edges_from_the_vacuum_eV": {"r²SCAN+rVV10": {"highest_filled": -6.25, "lowest_empty": -4.22}, "HSE06-D3(BJ)": {"highest_filled": -7.03, "lowest_empty": -3.91}}, "dipole_e_Å": 0.49}, {"state": "the arriving gas", "is": "a molecule of H₂O", "lengths_Å": {"O169–H170": 0.96}, "stiff_vibrations_per_cm": [1642, 3811, 3913], "bonded_neighbours_Å": {"O169": "H170 0.96, H171 0.96", "H170": "O169 0.96"}, "bader_charges_e": {"O169": -1.13, "H170": 0.57}, "homo_lumo_gap_eV": {"r²SCAN+rVV10": 7.22, "HSE06-D3(BJ)": 7.97}}, {"state": "the adsorbed complex", "is": "a minimum off the path, the lowest that was found with the gas whole, which may lie at another site", "energy_eV": -0.66, "lengths_Å": {"O169–H170": 0.97, "O169–Ti126": 2.28, "H171–O118": 1.76}, "stiff_vibrations_per_cm": [1665, 3068, 3395, 3717], "bonded_neighbours_Å": {"O118": "H125 1.01, Ti104 1.79", "Ti126": "O159 1.77, O131 1.78, O145 1.87, O123 1.93, O169 2.28", "O169": "H170 0.97, H171 0.98, Ti126 2.28", "H170": "O169 0.97", "H171": "O169 0.98"}, "bader_charges_e": {"O118": -1.19, "Ti126": 2.3, "O169": -1.22, "H170": 0.61, "H171": 0.63, "sum over the atoms from the gas": 0.02}, "gap_eV": {"r²SCAN+rVV10": 2.13, "HSE06-D3(BJ)": 3.22}, "dipole_e_Å": 0.54, "other_bonds_since_the_reactants": "O116–Ti126 parted"}, {"state": "the path's start", "is": "a minimum", "energy_eV": -0.62, "lengths_Å": {"Ti126–O169": 2.28, "H170–O116": 1.82, "H121–O159": 1.68, "O169–H170": 0.98, "O116–H121": 0.99, "Ti126–O159": 1.84}, "other_bonds_since_the_reactants": "O116–Ti126 parted"}, {"state": "the saddle", "is": "a saddle", "energy_eV": -0.24, "lengths_Å": {"Ti126–O169": 2.01, "H170–O116": 1.11, "H121–O159": 0.99, "O169–H170": 1.31, "O116–H121": 1.69, "Ti126–O159": 2.15}, "angles_deg": {"H170–O169–Ti126": 100, "O159–Ti126–O169": 77, "O169–H170–O116": 165, "H121–O116–H170": 80, "O116–H121–O159": 150, "Ti126–O159–H121": 105}, "imaginary_wavenumber_per_cm": 186, "stiff_vibrations_per_cm": [1375, 1572, 3246, 3790], "bonded_neighbours_Å": {"O116": "H170 1.11, Ti105 1.74", "H121": "O159 0.99", "Ti126": "O131 1.77, O123 1.80, O145 1.88, O169 2.01, O159 2.15", "O159": "H121 0.99, C156 1.47, Ti126 2.15", "O169": "H171 0.96, Ti126 2.01", "H170": "O116 1.11"}, "bader_charges_e": {"O116": -1.16, "H121": 0.64, "Ti126": 2.31, "O159": -1.17, "O169": -1.21, "H170": 0.65}, "gap_eV": {"r²SCAN+rVV10": 2.56, "HSE06-D3(BJ)": 3.66}, "dipole_e_Å": 0.81, "other_bonds_since_the_reactants": "O116–Ti126 parted"}, {"state": "the path's end", "is": "a minimum", "energy_eV": -0.25, "lengths_Å": {"Ti126–O169": 1.95, "H170–O116": 1.02, "H121–O159": 0.98, "O169–H170": 1.54, "O116–H121": 1.73, "Ti126–O159": 2.18}, "stiff_vibrations_per_cm": [1392, 2611, 3355, 3801], "bonded_neighbours_Å": {"O116": "H170 1.02, Ti105 1.76", "H121": "O159 0.98", "Ti126": "O131 1.77, O123 1.81, O145 1.89, O169 1.95, O159 2.18", "O159": "H121 0.98, C156 1.47, Ti126 2.18", "O169": "H171 0.96, Ti126 1.95", "H170": "O116 1.02"}, "bader_charges_e": {"O116": -1.19, "H121": 0.63, "Ti126": 2.31, "O159": -1.17, "O169": -1.2, "H170": 0.66}, "gap_eV": {"r²SCAN+rVV10": 2.39, "HSE06-D3(BJ)": 3.5}, "dipole_e_Å": 0.73, "other_bonds_since_the_reactants": "O116–Ti126 parted"}, {"state": "the surface after the step", "is": "a minimum", "lengths_Å": {"Ti126–O169": 1.85, "H170–O116": 0.98, "O169–H170": 1.74}, "stiff_vibrations_per_cm": [3364, 3858], "bonded_neighbours_Å": {"O116": "H170 0.98, Ti105 1.74", "Ti126": "O131 1.76, O123 1.81, O145 1.83, O169 1.85", "O169": "H171 0.96, Ti126 1.85", "H170": "O116 0.98"}, "bader_charges_e": {"O116": -1.16, "Ti126": 2.27, "O169": -1.19, "H170": 0.66}, "gap_eV": {"r²SCAN+rVV10": 3.1, "HSE06-D3(BJ)": 4.25}, "band_edges_from_the_vacuum_eV": {"r²SCAN+rVV10": {"highest_filled": -6.86, "lowest_empty": -3.76}, "HSE06-D3(BJ)": {"highest_filled": -7.67, "lowest_empty": -3.42}}, "dipole_e_Å": 0.81, "other_bonds_since_the_reactants": "O116–Ti126 parted"}, {"state": "the leaving gas", "is": "a molecule of C₄H₁₀O", "lengths_Å": {"H121–O159": 0.96}, "stiff_vibrations_per_cm": [1332, 3796], "bonded_neighbours_Å": {"H121": "O159 0.96", "O159": "H121 0.96, C156 1.44"}, "bader_charges_e": {"H121": 0.55, "O159": -1.11}, "homo_lumo_gap_eV": {"r²SCAN+rVV10": 6.23, "HSE06-D3(BJ)": 6.82}}]}, "structures": {"about": "Positions in Å of the reacting groups and the atoms that hold them, with the vacuum along +z. The slab is periodic in its plane, so two bonded atoms may be printed a cell apart. The minima and saddles are r²SCAN+rVV10's.", "the path's start": "Ti105 -0.02 6.05 15.55; O116 -0.06 5.09 17.04; H121 0.56 4.84 17.78; O123 0.17 2.28 17.00; Ti126 0.42 2.38 18.84; O131 -0.50 1.38 20.01; O145 2.08 1.53 18.94; C155 0.82 4.53 21.54; C156 1.53 4.91 20.25; C157 3.03 4.66 20.34; C158 1.24 6.35 19.86; O159 1.01 4.08 19.20; H160 -0.26 4.66 21.43; H161 1.02 3.49 21.80; H162 1.17 5.16 22.37; H163 3.47 5.27 21.14; H164 3.52 4.92 19.40; H165 3.23 3.61 20.56; H166 1.61 7.03 20.64; H167 0.17 6.51 19.73; H168 1.75 6.61 18.93; O169 -1.58 3.46 18.60; H170 -1.33 4.18 17.98; H171 -2.25 2.95 18.10", "the saddle": "Ti105 -0.02 6.05 15.59; O116 -0.09 5.19 17.10; H121 1.23 4.79 18.08; O123 0.18 2.34 16.98; Ti126 0.44 2.43 18.76; O131 -0.62 1.25 19.56; O145 2.11 1.63 19.07; C155 1.29 4.62 21.09; C156 2.16 4.96 19.89; C157 3.60 4.53 20.12; C158 2.06 6.43 19.53; O159 1.66 4.19 18.74; H160 0.26 4.92 20.93; H161 1.32 3.54 21.29; H162 1.67 5.12 21.98; H163 4.00 5.05 20.99; H164 4.21 4.78 19.25; H165 3.65 3.46 20.29; H166 2.43 7.04 20.36; H167 1.03 6.72 19.32; H168 2.67 6.66 18.65; O169 -0.91 3.90 18.96; H170 -0.62 4.64 17.91; H171 -1.82 3.58 18.88", "the path's end": "Ti105 -0.02 6.04 15.59; O116 -0.10 5.19 17.13; H121 1.26 4.76 18.12; O123 0.19 2.36 16.96; Ti126 0.43 2.37 18.75; O131 -0.59 1.11 19.46; O145 2.13 1.59 19.06; C155 1.37 4.58 21.11; C156 2.23 4.90 19.89; C157 3.66 4.45 20.10; C158 2.15 6.38 19.54; O159 1.70 4.14 18.75; H160 0.34 4.90 20.97; H161 1.39 3.50 21.31; H162 1.78 5.08 21.99; H163 4.08 4.96 20.97; H164 4.27 4.69 19.23; H165 3.69 3.37 20.28; H166 2.54 6.98 20.36; H167 1.12 6.68 19.35; H168 2.75 6.59 18.65; O169 -0.85 3.79 19.10; H170 -0.60 4.67 17.85; H171 -1.76 3.47 19.12"}, "notes_on_the_results": {"doubts": ["This path's product lies 0.6 eV above the lowest that was found in r²SCAN+rVV10, so the rise to it is this path's alone, and the step's may be far lower."]}, "run_times": ["search for the lowest product with the learned potential PET-MAD and D3(BJ), 2 runs (171 to 183 atoms): 941 to 1,158 s each on 16 vCPUs (AMD EPYC).", "first guesses at the step's saddles with the learned potential PET-MAD and D3(BJ), 2 runs (171 to 183 atoms): 1,379 to 1,433 s each on 16 vCPUs (AMD EPYC).", "relaxations with a learned potential, and not DFT, 3 runs (156 to 171 atoms): 21 to 61 s each on one shared H100.", "checks of the proposed structures with the learned potential PET-MAD and D3(BJ), 3 runs (171 to 183 atoms): 184 to 949 s each on 8 vCPUs (AMD EPYC, Intel Xeon).", "r²SCAN+rVV10 relaxation in our DFT code, with the learned potential PET-MAD choosing the steps, 15 runs (126 to 171 atoms): 88 to 459 s each on 16 vCPUs (AMD EPYC, Intel Xeon).", "r²SCAN+rVV10 single point in our DFT code, with a search for lower electronic states, 18 runs (126 to 171 atoms): 220 to 1,282 s each on 16 vCPUs (AMD EPYC, AMD EPYC 9755, Intel Xeon).", "r²SCAN+rVV10 relaxation of a molecule in our DFT code, with the learned potential PET-MAD choosing the steps (57 atoms): 153 s on 16 vCPUs (Intel Xeon).", "r²SCAN+rVV10 single point of a molecule in our DFT code, with a search for lower electronic states (57 atoms): 102 s on 16 vCPUs (Intel Xeon).", "search for the step's paths with the learned potential PET-MAD and D3(BJ) (171 atoms): 13,206 s on 16 vCPUs (Intel Xeon).", "searches for saddles and their ends with a learned potential, and not DFT, 3 runs (171 atoms): 30 to 750 s each on one shared H100.", "turning groups about their bonds, with no energies: 5 s on 4 vCPUs (AMD EPYC).", "r²SCAN+rVV10 relaxation of a molecule in our DFT code, with the learned potential PET-MAD choosing the steps, 3 runs (3 to 15 atoms): 12 to 29 s each on 8 vCPUs (AMD EPYC).", "r²SCAN+rVV10 single point of a molecule in our DFT code, with a search for lower electronic states, 3 runs (3 to 15 atoms): 15 to 31 s each on 8 vCPUs (AMD EPYC).", "r²SCAN+rVV10 search for saddles and their ends in our DFT code, with the learned potential PET-MAD choosing the steps (171 atoms): 5,318 s on 16 vCPUs (Intel Xeon).", "rev-vdW-DF2 single point in our DFT code, with a search for lower electronic states, 2 runs (156 to 168 atoms): 232 to 411 s each on 16 vCPUs (Intel Xeon).", "RPBE single point in our DFT code, with a search for lower electronic states, 2 runs (156 to 168 atoms): 233 to 654 s each on 16 vCPUs (Intel Xeon).", "HSE06-D3(BJ) single point in our DFT code, with a search for lower electronic states, 2 runs (156 to 168 atoms): 40 to 42 s each on one H100.", "ωB97M-V single point in our DFT code, with a search for lower electronic states, 2 runs (156 to 168 atoms): 111 to 112 s each on one H100.", "rev-vdW-DF2 single point of a molecule in our DFT code, with a search for lower electronic states, 2 runs (3 to 15 atoms): 11 to 20 s each on 8 vCPUs (AMD EPYC, AMD EPYC 9755).", "RPBE single point of a molecule in our DFT code, with a search for lower electronic states, 2 runs (3 to 15 atoms): 6 to 10 s each on 8 vCPUs (AMD EPYC, AMD EPYC 9755).", "HSE06-D3(BJ) single point of a molecule in our DFT code, with a search for lower electronic states, 2 runs (3 to 15 atoms): 12 to 33 s each on 8 vCPUs (AMD EPYC, AMD EPYC 9755).", "ωB97M-V single point of a molecule in our DFT code, with a search for lower electronic states, 2 runs (3 to 15 atoms): 34 to 85 s each on 8 vCPUs (AMD EPYC, AMD EPYC 9755).", "rev-vdW-DF2 single points on 4 structures in our DFT code, with a search for lower electronic states (171 atoms): 914 s on 16 vCPUs (Intel Xeon).", "RPBE single points on 4 structures in our DFT code, with a search for lower electronic states (171 atoms): 773 s on 16 vCPUs (Intel Xeon).", "HSE06-D3(BJ) single points on 4 structures in our DFT code, with a search for lower electronic states (171 atoms): 152 s on one H100.", "ωB97M-V single points on 4 structures in our DFT code, with a search for lower electronic states (171 atoms): 432 s on one H100.", "r²SCAN+rVV10 force constants by finite differences in our DFT code, 5 runs (156 to 171 atoms): 1,517 to 6,639 s each on 16 vCPUs (AMD EPYC, Intel Xeon).", "r²SCAN+rVV10 force constants by finite differences in our DFT code, 2 runs (3 to 15 atoms): 35 to 81 s each on 8 vCPUs (AMD EPYC, AMD EPYC 9755)."]}